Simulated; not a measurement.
{"formula": "Cs3NaMo2O8", "space_group": "P-3m1", "property": "band gap under pressure", "method": {"name": "r²SCAN, from cells of slightly less and more volume with the shape and atoms relaxed, at 0 K", "program": "dft", "known_error": "In our tests of r²SCAN on nine mostly stiff crystals without moments, the gap's dE/d ln V was on average 1.0 eV from the measured one and its dE/dP 7 meV per GPa, though a soft crystal's error per GPa can be many times that."}, "notes": ["The remaining notes are on the crystal's structure and ground state.", "In a wide-gap oxide of Ti, V, Nb, Ta, Mo or W, the gap in r²SCAN is typically 0 to 15% below the measured edge of absorption, by our tests."], "caution": "Some of these results are doubtful; see the notes after them.", "values": {"gap_slope_with_pressure_meV_per_GPa": -9.0, "gap_slope_with_log_volume_eV": 0.24, "least_direct_gap_slope_with_log_volume_eV": -0.03, "hydrostatic_bulk_modulus_GPa": 26.9}, "structure": {"cell": {"a": 6.336, "c": 8.24}, "sites": [["Cs", "1a", 0, 0, 0], ["Cs", "2d", "1/3", "2/3", 0.3304], ["Na", "1b", 0, 0, 0.5], ["Mo", "2d", "1/3", "2/3", 0.7642], ["O", "2d", "1/3", "2/3", 0.977], ["O", "6i", 0.1815, 0.8185, 0.6889]], "relaxed_in": "r²SCAN", "starting_structure": "a calculated one from the Open Quantum Materials Database"}, "ground_state": {"method": "r²SCAN", "program": "dft", "energy_above_hull_meV_per_atom": 4, "band_gap_eV": 4.99, "magnetic_order": "none"}, "notes_on_the_results": {"notes": ["With 2% less and more volume (steps of 0.02 in ln V), and the shape and atoms relaxed, the pressure changes by +0.56 and −0.51 GPa, which is a bulk modulus of 26.9 GPa. Each 1% of volume changes a by 0.35% and c by 0.30%.", "The r²SCAN gap changes by −5 meV when squeezed and by +4 meV when stretched, so dE/d ln V is 0.24 eV and dE/dP is −9.0 meV per GPa.", "The least direct gap changes by 0 meV when squeezed and by −1 meV when stretched, so its dE/d ln V is −0.03 eV and its dE/dP is 1.0 meV per GPa.", "A slope of under 1 eV in the volume is within the method's error, so even its sign is unsure."]}, "run_times": {"this_property": ["r²SCAN relaxation in a fixed cell, 5 runs (14 atoms, 144 k-points): from 8 s (1 step) to 27 s (4 steps) on 16 vCPUs, summing to 77 s.", "r²SCAN single point with band energies, 3 runs (14 atoms, 36 k-points, bands at 36 k-points): 14 to 17 s each on 4 vCPUs (AMD EPYC), summing to 46 s.", "Together these used 24 vCPU-minutes."]}}